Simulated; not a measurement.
{"material": "amorphous SiO₂/largely crystalline HfO₂ with an oxide layer of 50% C and 50% Dy", "family": "dipole layers between amorphous silica and largely crystalline hafnia", "design": {"dopant": "Dy", "codopant": "C", "share": 50}, "added_cations_1e14_per_cm2": {"C": 3.63, "Dy": 3.63}, "method": "Learned potentials made this structure. NEP89 quenched the two films, and PET-MAD relaxed them, and then, with every mass set to 25 u, melted the middle of the stack at 5000 K, held it at 3200 K for 4.5 ps, cooled it to 1400 K in 9 ps and then to 100 K, and relaxed it. r²SCAN in our DFT code at 500 eV (PAW, Γ point, dipole correction) then relaxed it for up to 12 steps, towards 0.12 eV/Å. Atoms tagged 0 stayed where the potentials put them, and those tagged 2 moved as one body. The undoped stacks' and crystalline oxides' values were calculated beforehand in our DFT code, with the same PAW files. A threshold shift is the vacuum step of a blank, which is the same stack with a layer of HfO₂, less this stack's. The learned potential is poor for open 4f shells, so it melted Y in place of Dy, and only the DFT relaxation tells the two apart. There Dy is trivalent, with its 4f electrons held in the core, so their levels are left out of the gap. In trials with C alone, no chain of bonds joined the silica to the hafnia in 12 of 16 cells. The shift of such a cell is that of two separate faces with the oxide between them, and not of a bonded gate stack. About half of the carbon was free CO₂.", "check_against_measurements": "This method missed its check: for six elements, differences between mean shifts were 0.32 V off, where 0.25 was allowed and predicting no change gives 0.44. That supports a large change's direction, and not its size. The other quantities are unchecked. No measured shift was compared for C. Measured with Dy alone, in other stacks: about −0.25 V from a 1 nm cap, of which an unknown share reached the interface (Van Elshocht et al., Journal of Vacuum Science and Technology B 27, 209, 2009).", "limits": "There is no silicon channel, gate metal or fixed charge, and the layer was put at the interface by hand. The potentials have no explicit long-range electrostatics. PET-MAD's energies favour large dipoles more than r²SCAN's do, so it probably exaggerates differences between layers. The slab's free faces can set its gap. The melt's height is fixed by an assumed volume for each oxide, which the added thickness mostly repeats.", "note": "This is one small glass. Its step scatters from glass to glass by 0.6 to 1.2 V, depending on the layer, so only the mean of many is a prediction. A state's shares are as our DFT code divides it among the atoms, and another division would give other shares.", "caution": "Some of these results are doubtful; see the notes after them.", "zero_of_the_shifts": "The blank only adds HfO₂ to HfO₂, which should shift nothing, yet its vacuum step lies 0.26 ± 0.05 V from that of the stack with no layer, for an unknown cause. So the zero of these shifts is unsure by about that much, and those from the blank were mostly more negative than the measured ones.", "threshold_shift_of_all_cells_V": {"mean": -0.302, "standard_error": 0.087, "cells": 124, "mean_from_the_stack_with_no_layer": -0.033}, "r2SCAN": {"vacuum_step_hafnia_less_silica_eV": -2.513, "slab_gap_eV": 3.139, "highest_filled_state_shares": {"O": 0.94, "Si": 0.04, "Hf": 0.0, "C": 0.0, "Dy": 0.02}, "lowest_empty_state_shares": {"O": 0.38, "Si": 0.0, "Hf": 0.62, "C": 0.0, "Dy": 0.0}, "threshold_shift_V": 0.736, "largest_force_left_eV_per_angstrom": 0.668, "dopants": {"C": {"effective_coordination_number": 2.21, "oxygen_bond_angstrom": 1.188, "share_of_its_oxygens_on_Si": 0.0, "share_of_its_oxygens_on_Hf": 0.22}, "Dy": {"effective_coordination_number": 4.89, "oxygen_bond_angstrom": 2.23, "share_of_its_oxygens_on_Si": 0.67, "share_of_its_oxygens_on_Hf": 0.33}}, "Si_O_Si_bridges": 40, "oxygens_on_one_Si": 16, "O_O_bonds": 0}, "structure_from_the_learned_potentials": {"cell_angstrom": [10.5, 10.5, 30.0], "elements": "O O Si O Si Si Si O O O O Si O O O O O O O Si O Si O Si O Si Si O O Si O Si O O O O O Si O O Si O Si Si O O Si O O O O Si Si O O O Si O Si O O O O O O O O Si O Si Si O O O O O Hf O O Hf Hf Hf O O Hf O O O O O Hf O O Hf Hf Hf Hf O O O O O Hf O Hf O O O Hf O O O O O O O Hf Hf Hf Hf Hf O Hf Hf O O O O O O Hf O O Hf O O O Hf O O Hf O O O O C C C O O O O O Dy O O C Dy Dy O O Dy O O O O", "tags": "1010111001001001011010101001001001000011101110100000010011100111011000101121211111112112222112121211112112212112222211111121211111112111122111111111111111111111111111", "positions_angstrom": [[3.564, 1.448, 10.017], [4.858, 1.587, 7.615], [4.859, 6.744, 9.565], [4.294, 5.002, 6.693], [0.91, 1.854, 12.949], [2.74, 0.502, 11.04], [2.893, 8.365, 17.48], [9.667, 4.363, 6.098], [8.791, 8.791, 8.241], [0.923, 3.45, 12.768], [9.619, 6.216, 7.761], [8.195, 3.984, 6.719], [4.041, 5.676, 10.529], [8.882, 0.385, 5.147], [7.023, 5.058, 6.362], [8.482, 3.648, 10.873], [2.601, 3.229, 5.882], [0.575, 1.328, 14.423], [10.35, 2.292, 9.507], [2.325, 1.642, 5.983], [5.41, 6.653, 16.322], [7.65, 1.052, 5.992], [10.049, 1.116, 16.883], [9.894, 7.629, 8.498], [3.153, 7.816, 12.9], [5.708, 5.776, 6.95], [1.197, 8.036, 6.222], [6.244, 4.674, 11.616], [0.794, 8.129, 7.819], [0.125, 5.529, 6.667], [5.224, 7.799, 10.766], [8.999, 10.402, 8.247], [2.305, 1.253, 7.586], [3.575, 3.813, 12.035], [0.942, 1.291, 5.24], [7.701, 0.554, 7.544], [5.988, 5.991, 8.538], [3.509, 1.893, 8.493], [3.701, 9.774, 11.354], [4.327, 2.82, 14.694], [4.698, 4.917, 11.999], [0.524, 9.231, 5.369], [4.419, 8.502, 12.039], [0.628, 0.494, 15.81], [0.573, 6.164, 12.225], [8.339, 3.732, 8.315], [9.826, 7.077, 11.562], [3.242, 3.494, 8.502], [4.696, 9.592, 7.059], [5.389, 7.23, 6.289], [7.774, 2.646, 5.94], [4.857, 0.524, 6.357], [4.173, 8.086, 6.966], [0.124, 4.73, 9.749], [3.883, 7.493, 8.46], [3.593, 0.827, 5.374], [9.443, 3.674, 9.573], [0.398, 9.432, 15.508], [7.847, 4.738, 11.904], [1.544, 5.079, 7.327], [6.196, 0.616, 5.459], [1.338, 0.162, 10.272], [4.728, 5.778, 13.399], [10.2, 7.493, 10.05], [0.556, 6.672, 5.601], [9.173, 0.128, 9.83], [2.322, 1.177, 12.453], [10.387, 0.167, 5.726], [2.803, 8.039, 6.106], [2.924, 4.26, 7.097], [10.412, 0.957, 10.418], [10.269, 0.291, 7.337], [5.092, 2.825, 21.4], [8.482, 1.006, 21.998], [6.122, 4.517, 23.03], [5.522, 0.84, 14.822], [1.848, 6.263, 24.007], [5.066, 6.257, 21.565], [10.306, 6.582, 18.911], [1.496, 9.509, 20.254], [5.076, 6.293, 18.208], [1.685, 6.364, 20.039], [6.849, 3.839, 15.954], [7.437, 9.674, 20.402], [9.533, 1.014, 23.784], [7.543, 2.894, 20.41], [8.382, 8.39, 18.145], [6.121, 1.016, 23.037], [8.319, 2.764, 24.131], [3.177, 8.015, 23.968], [7.01, 6.269, 22.411], [3.078, 6.81, 18.18], [2.955, 8.05, 20.383], [1.848, 9.76, 24.01], [4.076, 7.963, 22.116], [7.011, 2.765, 22.412], [1.513, 3.009, 20.326], [8.317, 6.258, 24.127], [7.914, 6.264, 20.436], [9.997, 9.942, 19.874], [5.748, 4.596, 18.904], [0.491, 7.84, 20.925], [9.534, 4.515, 23.772], [5.428, 8.6, 13.326], [5.738, 2.631, 19.218], [3.173, 1.012, 23.958], [0.096, 2.756, 23.068], [3.055, 8.133, 15.879], [7.011, 9.766, 22.415], [8.5, 4.435, 22.087], [2.576, 6.251, 22.134], [8.316, 9.76, 24.137], [0.095, 6.262, 23.071], [0.095, 9.76, 23.08], [6.12, 8.016, 23.038], [0.808, 4.51, 24.844], [4.052, 4.574, 22.077], [4.14, 0.988, 22.074], [4.567, 7.326, 14.586], [8.966, 4.555, 20.0], [10.422, 2.981, 17.445], [8.882, 4.034, 18.128], [9.533, 8.015, 23.78], [9.106, 7.958, 20.065], [3.175, 4.516, 23.956], [3.858, 9.611, 18.046], [8.502, 8.089, 22.065], [2.574, 9.907, 22.095], [6.587, 9.404, 17.243], [4.581, 2.317, 17.637], [5.749, 9.791, 19.121], [5.065, 9.704, 21.524], [0.807, 1.015, 24.853], [8.651, 0.975, 19.948], [8.19, 8.526, 15.965], [1.8, 2.94, 18.33], [10.087, 2.406, 19.826], [1.847, 2.761, 24.005], [0.806, 8.009, 24.852], [2.006, 0.949, 19.91], [3.075, 1.21, 18.07], [2.952, 4.59, 20.263], [1.446, 8.775, 18.166], [2.631, 2.669, 22.083], [6.556, 10.448, 11.234], [4.929, 1.837, 14.758], [7.553, 4.746, 15.92], [7.68, 8.794, 17.063], [8.295, 4.426, 13.399], [4.58, 0.952, 19.831], [9.876, 8.381, 12.481], [8.267, 5.673, 15.919], [10.24, 1.266, 11.982], [10.198, 7.707, 16.772], [0.273, 3.89, 15.873], [7.885, 0.086, 13.127], [7.228, 0.009, 12.182], [1.822, 4.703, 11.066], [10.274, 4.863, 14.067], [7.015, 1.063, 18.747], [0.396, 6.724, 15.064], [1.073, 8.211, 13.721], [0.422, 4.729, 20.59], [8.43, 6.236, 11.528], [5.67, 7.81, 19.251], [2.105, 0.747, 16.454]]}, "structure_after_r2SCAN": {"cell_angstrom": [10.5, 10.5, 30.0], "elements": "O O Si O Si Si Si O O O O Si O O O O O O O Si O Si O Si O Si Si O O Si O Si O O O O O Si O O Si O Si Si O O Si O O O O Si Si O O O Si O Si O O O O O O O O Si O Si Si O O O O O Hf O O Hf Hf Hf O O Hf O O O O O Hf O O Hf Hf Hf Hf O O O O O Hf O Hf O O O Hf O O O O O O O Hf Hf Hf Hf Hf O Hf Hf O O O O O O Hf O O Hf O O O Hf O O Hf O O O O C C C O O O O O Dy O O C Dy Dy O O Dy O O O O", "tags": "1010111001001001011010101001001001000011101110100000010011100111011000101121211111112112222112121211112112212112222211111121211111112111122111111111111111111111111111", "positions_angstrom": [[3.513, 1.496, 10.029], [4.858, 1.587, 7.615], [4.884, 6.756, 9.537], [4.294, 5.002, 6.693], [0.881, 1.79, 12.89], [2.742, 0.475, 11.015], [2.903, 8.299, 17.226], [9.667, 4.363, 6.098], [8.791, 8.791, 8.241], [0.926, 3.379, 12.628], [9.619, 6.216, 7.761], [8.195, 3.984, 6.719], [4.07, 5.701, 10.515], [8.882, 0.385, 5.147], [7.023, 5.058, 6.362], [8.514, 3.542, 10.848], [2.601, 3.229, 5.882], [0.527, 1.28, 14.358], [10.426, 2.277, 9.51], [2.325, 1.642, 5.983], [5.5, 6.67, 16.175], [7.65, 1.052, 5.992], [10.062, 0.995, 16.795], [9.894, 7.629, 8.498], [3.291, 7.803, 12.76], [5.708, 5.776, 6.95], [1.197, 8.036, 6.222], [6.298, 4.67, 11.496], [0.794, 8.129, 7.819], [0.125, 5.529, 6.667], [5.333, 7.826, 10.688], [8.999, 10.402, 8.247], [2.305, 1.253, 7.586], [3.665, 3.782, 12.008], [0.942, 1.291, 5.24], [7.701, 0.554, 7.544], [5.988, 5.991, 8.538], [3.509, 1.893, 8.493], [3.807, 9.814, 11.266], [3.313, 3.579, 14.906], [4.761, 4.907, 11.917], [0.524, 9.231, 5.369], [4.53, 8.545, 11.94], [0.597, 0.37, 15.681], [0.759, 6.146, 12.114], [8.339, 3.732, 8.315], [9.919, 7.014, 11.563], [3.242, 3.494, 8.502], [4.696, 9.592, 7.059], [5.389, 7.23, 6.289], [7.774, 2.646, 5.94], [4.857, 0.524, 6.357], [4.173, 8.086, 6.966], [0.104, 4.724, 9.726], [3.883, 7.493, 8.46], [3.593, 0.827, 5.374], [9.462, 3.631, 9.547], [0.379, 9.315, 15.363], [7.868, 4.586, 11.901], [1.544, 5.079, 7.327], [6.196, 0.616, 5.459], [1.339, 0.098, 10.261], [4.864, 5.769, 13.309], [10.148, 7.474, 10.05], [0.556, 6.672, 5.601], [9.14, 0.147, 9.821], [2.302, 1.1, 12.444], [10.387, 0.167, 5.726], [2.803, 8.039, 6.106], [2.924, 4.26, 7.097], [10.416, 0.917, 10.391], [10.269, 0.291, 7.337], [5.179, 2.791, 21.076], [8.593, 0.967, 21.656], [6.216, 4.489, 22.687], [4.73, 1.842, 14.308], [1.941, 6.235, 23.664], [5.151, 6.225, 21.234], [10.234, 6.466, 18.647], [1.563, 9.478, 19.953], [5.112, 6.227, 18.009], [1.768, 6.339, 19.728], [6.762, 3.982, 15.809], [7.504, 9.666, 20.068], [9.626, 0.987, 23.441], [7.631, 2.829, 20.089], [8.386, 8.423, 17.849], [6.214, 0.989, 22.694], [8.412, 2.736, 23.788], [3.271, 7.987, 23.625], [7.104, 6.241, 22.068], [3.107, 6.74, 17.902], [3.026, 8.015, 20.077], [1.941, 9.733, 23.667], [4.173, 7.935, 21.777], [7.105, 2.738, 22.069], [1.61, 2.984, 20.008], [8.41, 6.231, 23.784], [7.953, 6.267, 20.128], [10.075, 9.921, 19.605], [5.889, 4.563, 18.666], [0.549, 7.798, 20.592], [9.628, 4.487, 23.429], [5.534, 8.671, 13.228], [5.852, 2.592, 18.861], [3.267, 0.985, 23.615], [0.19, 2.729, 22.725], [3.083, 8.1, 15.625], [7.105, 9.739, 22.072], [8.606, 4.418, 21.732], [2.661, 6.214, 21.794], [8.41, 9.733, 23.794], [0.189, 6.234, 22.728], [0.188, 9.733, 22.737], [6.214, 7.989, 22.696], [0.901, 4.482, 24.501], [4.152, 4.54, 21.737], [4.234, 0.961, 21.734], [4.689, 7.342, 14.433], [9.085, 4.607, 19.654], [10.49, 2.903, 17.173], [8.932, 3.937, 17.838], [9.626, 7.987, 23.437], [9.155, 7.969, 19.75], [3.269, 4.489, 23.613], [3.854, 9.551, 17.803], [8.584, 8.081, 21.732], [2.665, 9.873, 21.772], [6.576, 9.352, 16.886], [4.66, 2.284, 17.312], [5.816, 9.756, 18.784], [5.148, 9.681, 21.198], [0.901, 0.987, 24.51], [8.745, 0.966, 19.58], [8.167, 8.379, 15.66], [1.888, 2.901, 18.022], [10.187, 2.406, 19.539], [1.94, 2.734, 23.662], [0.9, 7.981, 24.509], [2.099, 0.919, 19.622], [3.152, 1.187, 17.781], [3.065, 4.574, 19.918], [1.445, 8.634, 17.926], [2.725, 2.652, 21.756], [6.892, 11.316, 12.241], [4.027, 2.72, 14.584], [7.56, 4.804, 15.72], [7.676, 8.736, 16.741], [8.244, 4.157, 13.388], [4.668, 0.931, 19.495], [9.958, 8.289, 12.515], [8.377, 5.649, 15.691], [10.207, 1.181, 11.957], [10.16, 7.56, 16.526], [0.286, 3.811, 15.603], [7.907, 0.814, 14.317], [7.399, 0.809, 13.278], [1.88, 4.592, 10.95], [10.256, 4.826, 13.855], [7.105, 1.018, 18.382], [0.511, 6.601, 14.908], [1.242, 8.111, 13.626], [0.536, 4.709, 20.281], [8.605, 6.064, 11.708], [5.704, 7.794, 18.982], [2.101, 0.61, 16.258]]}, "notes_on_the_results": {"known_limit": "Where our DFT code holds a lanthanide's 4f shell in the core, it uses pslibrary's PAW files with an added f projector. That projector was set by agreement with VASP, so a repeat in VASP isn't wholly independent. "}, "run_times": ["melt and quench of 2 cells with the learned potential PET-MAD, 64 runs (166 atoms): 3,417 to 6,874 s each on 4 vCPUs (AMD EPYC, Intel Xeon).", "r²SCAN relaxation in our DFT code, 124 runs (166 atoms): 164 to 922 s each on 16 vCPUs (AMD EPYC, Intel Xeon).", "HSE06 single point in our DFT code, 4 runs (166 atoms): 474 to 797 s each on 16 vCPUs (AMD EPYC, Intel Xeon)."]}